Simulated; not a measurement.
{"formula": "VS2", "space_group": "P6_3mc", "property": "refractive index and optical absorption", "method": {"name": "r²SCAN+rVV10 by independent particles, moved to HSE06's gap, without excitons, local fields, phonons or spin–orbit coupling", "program": "dft", "known_error": "We have no test on magnets, and in our tests on 54 other crystals with direct gaps over 1.2 eV, it missed the refractive index measured below the gap by 3% on average."}, "notes": ["In a magnet one shift for all transitions is crude, and those within an ion's own shell, which colour many such crystals, are missing. Local fields would lower the index and the absorption most for light polarised perpendicular to its layers. In our tests on four layered semiconductors, that index less the one within the layers was 0.2 to 0.6 too high, so a large birefringence may be half the real one, and a small one many times too small or of the wrong sign.", "HSE06 can open a false gap in a magnetic chalcogenide, pnictide or intermetallic compound of V, Cr, Fe, Co or Ni that is really a metal, or make a real gap far too wide: in one of our tests three times the measured one.", "The onsets share the error of HSE06's gap. In our tests on 44 magnetic insulators of 3d metals, HSE06 missed the measured gap, mostly an edge of absorption, by 0.7 eV on average, and was usually too wide.", "Coordinates of k are in the reciprocal axes of the conventional cell.", "The remaining notes are on the crystal's structure and ground state.", "r²SCAN+rVV10 can choose the wrong magnetic order, or give one to a crystal that really has none."], "caution": "The crystal's structure or ground state is in some doubt; see the notes after the results.", "structure": {"cell": {"a": 3.176, "c": 24.196}, "sites": [["V", "2b", "1/3", "2/3", 0], ["V", "2b", "1/3", "2/3", 0.2492], ["S", "2a", 0, 0, 0.061], ["S", "2a", 0, 0, 0.4387], ["S", "2b", "1/3", "2/3", 0.6881], ["S", "2b", "1/3", "2/3", 0.8104]], "relaxed_in": "r²SCAN+rVV10", "starting_structure": "a calculated one from the Open Quantum Materials Database"}, "values": {"refractive_index_at_long_wavelengths": 3.82, "electronic_permittivity": 14.6, "refractive_index_at_589_nm": 3.83, "refractive_index_at_589_nm_by_polarisation": {"across c": 3.98, "along c": 3.56}, "birefringence_at_long_wavelengths": 0.745, "birefringence_at_589_nm": 0.42, "abbe_number": null, "onset_of_direct_absorption_at_1_per_μm_eV": 0.88, "onset_above_band_gap_eV": 0.25, "onset_of_direct_absorption_at_10_per_μm_eV": 1.33, "direct_absorption_at_589_nm_per_μm": 21, "efficiency_of_an_ideal_solar_cell_0.5_μm_thick_by_direct_absorption_percent": 17.1}, "ground_state": {"method": "r²SCAN+rVV10", "program": "dft", "energy_above_hull_meV_per_atom": 13, "magnetic_order": "ferrimagnetic", "kind_of_order_is_decided_in_this_method": false}, "notes_on_the_results": {"notes": ["Every transition is moved up by 0.11 eV, which makes the least direct gap 0.88 eV, as in HSE06. The band gap in HSE06 is 0.63 eV, and without a phonon or the flip of a spin nothing is absorbed between the two.", "The transition across r²SCAN+rVV10's least direct gap, at a point near k = (0.33, 0.33, 0.08), is allowed: its Kane energy 2|p|²/m is 1.68 eV, as a mean over polarisations (2.5 across c and 0.00 along c). Several states lie at each end, and the Kane energy is summed over those at one end.", "Some polarisation reaches 1 per μm at 0.88 eV, and at 1.23 eV all of them do, a spread of 0.35 eV. By axis, it is first reached at 0.88 eV across c and 1.23 eV along c.", "Up to 8 eV, the mean ε₂, smoothed by 0.1 eV, has peaks of 11 at 1.8 eV, 16 at 2.4 eV, 17 at 4.1 eV and 3.3 at 7.7 eV.", "Light of 589 nm lies above the direct gap, so the index there is the real part of a complex one, which we haven't tested and which can change fast with the wavelength. The mean index doesn't rise from 656 nm to 486, where it is 3.85 and 2.66, so it has no Abbe number.", "Sunlight (AM1.5G) offers 61.3 mA/cm² above the band gap of 0.63 eV, of which a film 500 nm thick on a mirror, with no reflection at its front, absorbs 52.0 by direct transitions. With only the radiative loss of a perfect absorber with that gap, a film's efficiency would be 17.1%.", "The remaining notes are on the crystal's structure and ground state.", "The crystal's relaxation began in space group C222_1 with 12 atoms in the primitive cell, and didn't keep that symmetry, though it ended within 0.03 Å of some that it had lacked.", "The magnetic order is undecided, since the lowest states are too close to rank with confidence. Its opposed V moments are equal, as in an antiferromagnet, and it counts as ferrimagnetic only because no symmetry relates their sites.", "Calculated moments can open a gap as narrow as this crystal's in one that is really a metal, as r²SCAN's do in TaSe₂, though a real gap may also be wider."]}, "run_times": {"this_property": ["HSE06 single point with band energies, 3 runs (12 atoms, 49 k-points, spin-polarised): from 1.7 min to 2.0 min (both of those: bands at 16 k-points) on 16 vCPUs (AMD EPYC), summing to 5.4 min.", "PBEsol+U single point, 6 runs (12 atoms, 25 k-points, spin-polarised): 11 to 16 s each on 4 vCPUs (AMD EPYC), summing to 85 s.", "PBEsol+U search for the lowest filling of the orbitals (12 atoms, 25 k-points, spin-polarised, light settings): 37 s on 4 vCPUs (AMD EPYC).", "r²SCAN+rVV10 single point with independent-particle optics (12 atoms, 512 k-points, 113 bands, k·p interpolation between the k-points, spin-polarised): 3.4 min on 16 vCPUs (AMD EPYC).", "r²SCAN+rVV10 single point with independent-particle optics (12 atoms, 512 k-points, 1 k-point for the optics, 37 empty bands, spin-polarised): 3.5 min on 16 vCPUs (AMD EPYC).", "Together these used 3.4 vCPU-hours."]}}